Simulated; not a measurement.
{"formula": "LaScGe2O7", "space_group": "C2", "property": "quasiparticle band gap", "method": {"name": "G₀W₀ from r²SCAN, without phonons or spin–orbit coupling, but for the values that name the coupling", "program": "dft", "known_error": "In our tests on 25 oxides such as SnO₂, CaO and LaAlO₃, G₀W₀ from r²SCAN missed 12 measured band gaps by 0.4 eV on average, either way, and lay 0.3 above 13 edges of absorption."}, "notes": ["r²SCAN puts the empty f levels of La among the d levels and mixes the two, which GW on fixed orbitals can't undo. Where those states form the conduction bottom, the gap can come out too wide. In our tests on eleven such crystals, a start from HSE06 gave from 0.7 eV less to 0.5 more than one from r²SCAN, and 0.2 less in the median, where in other wide gaps it gives 0.2 to 0.5 more.", "For the gap with spin–orbit coupling, each band edge is moved as the coupling moves it in r²SCAN.", "Excitons absorb light below this gap: by some tens of meV in a covalent semiconductor, by up to several tenths of an eV in an oxide, and by 1 to 4 eV where molecular ions or separate groups, such as NO₂⁻ or VO₄³⁻, hold them.", "The DFT code gives the quasiparticle levels, and our own scripts extrapolate them in plane waves and k-points and interpolate them onto a denser mesh of k-points.", "Coordinates of k are in the reciprocal axes of the conventional cell."], "caution": "Some of these results are doubtful; see the notes after them.", "structure": {"cell": {"a": 7.082, "b": 8.912, "c": 4.857, "beta": 100.08}, "sites": [["La", "2a", 0, 0, 0], ["Sc", "2a", 0, 0.5963, 0], ["Ge", "4c", 0.2228, 0.2788, 0.4229], ["O", "2b", 0, 0.2075, 0.5], ["O", "4c", 0.115, 0.7853, 0.2654], ["O", "4c", 0.1969, 0.4443, 0.228], ["O", "4c", 0.2242, 0.6298, 0.7859]], "relaxed_in": "r²SCAN", "starting_structure": "a calculated one from the Alexandria database"}, "values": {"band_gap_eV": 6.52, "gap_type": "direct, or nearly so", "valence_top_at": "Γ", "conduction_bottom_at": "Γ", "least_direct_gap_eV": 6.52, "numerical_error_eV": 0.08, "quasiparticle_weight_at_valence_top": 0.77, "quasiparticle_weight_at_conduction_bottom": 0.84, "gap_between_the_same_states_in_r²SCAN_eV": 4.66, "gap_between_the_same_states_with_bare_exchange_eV": 14.4, "band_gap_with_spin_orbit_eV": 6.52, "least_direct_gap_with_spin_orbit_eV": 6.52}, "ground_state": {"method": "r²SCAN", "program": "dft", "energy_above_hull_meV_per_atom": 10, "band_gap_eV": 4.66, "magnetic_order": "none"}, "notes_on_the_results": {"notes": ["Other k-points, in another valley or along a flat band, lie so near an edge in energy that whether the gap is direct is too close to tell. Taken at face value, the valence band is 0.02 eV lower at the zone-boundary point k = (0, 1, 0.5) than at Γ.", "On 36 k-points, with the screening and the empty bands cut off at 100 eV, G₀W₀'s gap is an unconverged 6.12 eV. Extrapolating the mesh, from 16 and 36 points, changes that by −0.01 eV. Extrapolating the basis, by runs with harder PAW files and cutoffs of up to 260 eV on a coarser mesh, and by a remainder that is fitted to higher cutoffs in small cells, changes it by +0.41 eV. The numerical error is about ±0.08 eV, mostly from the basis.", "Spin–orbit coupling changes r²SCAN's gap by under 0.02 eV."]}, "run_times": {"this_property": ["G₀W₀@r²SCAN quasiparticle energies with their ground state, 6 runs (11 atoms): from 11 s (3 k-points, 389 bands, 100 eV screening cutoff) to 2.2 min (3 k-points, 1,483 bands, 260 eV screening cutoff) on 4 vCPUs (Intel Xeon), summing to 6.4 min.", "r²SCAN single point with band energies (11 atoms, 75 k-points, bands at 14 k-points): 13 s on 4 vCPUs (Intel Xeon).", "r²SCAN+SOC single point with band energies (11 atoms, 75 k-points, with a search for the band edges over many further k-points): 7 s on 16 vCPUs (AMD EPYC).", "Together these used 28 vCPU-minutes."]}}